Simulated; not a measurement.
{"formula": "Cu2MgIn2S5", "space_group": "Cm", "property": "surface energy and band edges", "of": {"face": "(1 0 0)", "terminations": ["CuS, with InS at 1.96 Å and MgS at 4.10 Å beneath it as cut", "InS, with CuS at 1.93 Å and MgS at 3.82 Å beneath it as cut"]}, "method": {"name": "r²SCAN on a slab", "program": "dft"}, "notes": ["The cut breaks 4.6 Cu–S (2.30 Å) and 4.6 In–S (2.52 Å) bonds per nm², for the two new faces together.", "The slab's two sides differ, so its energy and stress are their means, and any pair of numbers is in the order of the terminations.", "The slab is bare and stoichiometric. A learned potential (PET-OMat) chose its cut.", "The remaining notes are on the crystal's structure and ground state.", "r²SCAN puts Cu's and Ag's filled d levels too high, so such a compound's gap is typically 0.6 to 1.1 eV too narrow, and can close."], "caution": "Some of these results are doubtful; see the notes after them.", "structure": {"cell": {"a": 20.493, "b": 3.955, "c": 5.513, "beta": 105.53}, "sites": [["Cu", "2a", 0, 0, 0], ["Cu", "2a", 0.1956, 0, 0.1993], ["Mg", "2a", 0.4039, 0, 0.4137], ["In", "2a", 0.596, 0, 0.6058], ["In", "2a", 0.7974, 0, 0.8161], ["S", "2a", 0.0983, 0, 0.3319], ["S", "2a", 0.2946, 0, 0.5332], ["S", "2a", 0.4984, 0, 0.7833], ["S", "2a", 0.6975, 0, 0.9841], ["S", "2a", 0.904, 0, 0.1547]], "relaxed_in": "r²SCAN", "starting_structure": "a calculated one, made by putting other elements into a structure from the Materials Project or the Crystallography Open Database and relaxing it with the learned potential PET-OMat", "slab": {"atoms": 30, "thickness_A": 29.6, "surface_cell": {"a": 3.95, "b": 5.51, "gamma": 90.0}}}, "values": {"mean_surface_energy_J_per_m2": null, "ionisation_energy_eV": null, "electron_affinity_eV": null}, "ground_state": {"method": "r²SCAN", "program": "dft", "energy_above_hull_meV_per_atom": 23, "magnetic_order": "none"}, "notes_on_the_results": {"notes": ["As cut, the slab seems to have an electric field inside, from a polar cut or from charge that passes between its sides, and it wasn't relaxed. Another termination of this face needn't have one. Such a field tilts a slab's levels, and makes its energy depend on its thickness. So its figures are unreliable, and none is given as a value."], "on_the_method": {"known_error": "None applies, since it gives no value."}}, "run_times": {"this_property": ["The learned potential PET-OMat, first guess at the structure, which DFT may not use (10 atoms): 9 s on 4 vCPUs (Intel Xeon).", "The learned potential PET-OMat, screening and relaxations of candidate slabs, 5 runs (at most 128 atoms): from 34 s (1 face) to 6.3 min (15 faces) on 16 vCPUs, summing to 11 min.", "r²SCAN single point, 26 runs: from 10 s (20 atoms, 84 k-points) to 5.5 min (80 atoms, 42 k-points, cell with vacuum) on 16 vCPUs, summing to 50 min.", "r²SCAN single point, 2 runs (10 atoms, 192 k-points): 22 to 30 s each on 4 vCPUs (AMD EPYC).", "r²SCAN single point, 2 runs: 42 s (10 atoms, 162 k-points) and 2.1 min (60 atoms, 9 k-points, cell with vacuum) on 4 vCPUs.", "r²SCAN single point, 2 runs: 12 s (20 atoms, 84 k-points) and 43 s (10 atoms, 980 k-points) on 16 vCPUs (AMD EPYC).", "r²SCAN relaxation in a fixed cell (60 atoms, 6 k-points, cell with vacuum, 5 steps): 60 s on 16 vCPUs (AMD EPYC).", "r²SCAN relaxation in a fixed cell, 4 runs (cell with vacuum): from 85 s (60 atoms, 20 k-points, 5 steps) to 3.9 min (80 atoms, 20 k-points, 8 steps) on 16 vCPUs, summing to 9.8 min.", "r²SCAN single point with band energies, 2 runs (cell with vacuum): 2.0 min (90 atoms, 9 k-points, bands at 14 k-points) and 5.0 min (80 atoms, 42 k-points, bands at 17 k-points) on 16 vCPUs (AMD EPYC).", "r²SCAN single point with band energies, 2 runs (10 atoms, 100 k-points, bands at 1 k-point): 11 to 16 s each on 4 vCPUs.", "HSE06 single point, 3 runs: from 26 s (10 atoms, 100 k-points) to 5.5 min (60 atoms, 4 k-points, cell with vacuum) on 16 vCPUs, summing to 10 min.", "Together these used 24 vCPU-hours.", "These runs were for 8 cuts of its faces together."]}}